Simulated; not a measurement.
{"formula": "RaSr5O6", "space_group": "C2/m", "property": "electric field gradients and quadrupole couplings", "method": {"name": "r²SCAN", "program": "dft", "known_error": "In our tests on 74 crystals, 83 quadrupole couplings of various elements lay typically 10% from the measured ones, and within 25% four times in five, though small ones can be far off."}, "notes": ["The gradients are for atoms at rest. Vzz is the tensor's principal value of largest size. A coupling is the size of eQVzz/h, for the isotope's tabulated quadrupole moment Q (Stone, IAEA, INDC(NDS)-0833, 2021). A site's number counts its element's sites in the structure's order.", "We haven't compared a gradient at Ra with measurement, so the known error doesn't cover it.", "The values leave out spin–orbit coupling.", "The remaining notes are on the crystal's structure and ground state.", "Nearly all the compounds of Ra from which the hull is built are copies of like elements' compounds, so a missing competing phase is likelier than usual.", "The gap in r²SCAN is typically 20 to 30% too narrow, by our tests."], "caution": "Some of these results are doubtful; see the notes after them.", "values": {"sites": {"Ra": {"Vzz_1e21_V_per_m2": 5.57, "asymmetry": 0.41}, "Sr1": {"Vzz_1e21_V_per_m2": -6.76, "asymmetry": 0.84, "isotope": "87Sr", "quadrupole_coupling_size_MHz": 49.9, "highest_NQR_line_MHz": 7.82}, "Sr2": {"Vzz_1e21_V_per_m2": -2.45, "asymmetry": 0.16, "isotope": "87Sr", "quadrupole_coupling_size_MHz": 18.1, "highest_NQR_line_MHz": 3.01}, "Sr3": {"Vzz_1e21_V_per_m2": 3.75, "asymmetry": 0.39, "isotope": "87Sr", "quadrupole_coupling_size_MHz": 27.7, "highest_NQR_line_MHz": 4.56}, "O1": {"Vzz_1e21_V_per_m2": -1.82, "asymmetry": 0.46, "Vzz_axis": "along its bonds to Ra and Sr", "isotope": "17O", "quadrupole_coupling_size_MHz": 1.13, "highest_NQR_line_MHz": 0.326}, "O2": {"Vzz_1e21_V_per_m2": -1.8, "asymmetry": 0.22, "Vzz_axis": "along its bonds to Ra and Sr", "isotope": "17O", "quadrupole_coupling_size_MHz": 1.11, "highest_NQR_line_MHz": 0.33}}}, "structure": {"cell": {"a": 6.45, "b": 11.176, "c": 6.434, "beta": 109.52}, "sites": [["Ra", "2a", 0, 0, 0], ["Sr", "2d", 0, 0.5, 0.5], ["Sr", "4g", 0, 0.3336, 0], ["Sr", "4h", 0, 0.1691, 0.5], ["O", "4i", 0.2642, 0, 0.741], ["O", "8j", 0.2391, 0.3246, 0.7442]], "relaxed_in": "r²SCAN", "starting_structure": "a guess, made by putting other elements into another crystal's structure, with its cell estimated from like compounds, by learned potentials and a fit to DFT's volumes"}, "ground_state": {"method": "r²SCAN", "program": "dft", "energy_above_hull_meV_per_atom": 33, "magnetic_order": "none"}, "notes_on_the_results": {"notes": ["By Löwdin's projections, O1's p orbital along the axis of Vzz holds 1.69 electrons, and the two across it 1.66 each on average; O2's p orbital along the axis of Vzz holds 1.69 electrons, and the two across it 1.66 each on average. These counts move charge from anions to cations, so they compare only between sites with like neighbours, and to about 0.03 electron. In our tests an imbalance of under 0.2 electron followed the gradient poorly.", "Where the asymmetry is near 1, Vzz's sign and axis say little."]}, "run_times": {"this_property": ["r²SCAN single point with electric field gradients (12 atoms, 192 k-points): 39 s on 4 vCPUs (Intel Xeon).", "r²SCAN single point (12 atoms, 192 k-points): 51 s on 4 vCPUs (Intel Xeon).", "Together these used 6.0 vCPU-minutes."]}}